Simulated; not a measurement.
{"formula": "LaYCu2O2Se2", "space_group": "P4mm", "property": "refractive index and optical absorption", "method": {"name": "r²SCAN by independent particles, moved to HSE06's gap, without excitons, local fields, phonons or spin–orbit coupling", "program": "dft", "known_error": "In our tests on 54 crystals with direct gaps over 1.2 eV, it missed the refractive index measured below the gap by 3% on average, while Abbe numbers were about a quarter too high, and absorption near the edge was often only half the measured."}, "notes": ["r²SCAN misplaces the f levels of La, so the transitions from or to them are unreliable.", "The onsets share the error of HSE06's gap. In our tests on 80 compounds of Cu or Ag, HSE06 missed the measured gap by 0.35 eV on average, and was usually too narrow.", "The remaining notes are on the crystal's structure and ground state.", "r²SCAN binds monovalent Cu in oxides too weakly against divalent Cu and the metal, by about 0.1 eV for each Cu atom in our test against measurement. So it makes Cu₂O unstable against CuO and Cu, though the real one is stable.", "r²SCAN puts Cu's and Ag's filled d levels too high, so such a compound's gap is typically 0.6 to 1.1 eV too narrow, and can close."], "caution": "Some of these results are doubtful; see the notes after them.", "structure": {"cell": {"a": 3.966, "c": 8.777}, "sites": [["La", "1a", 0, 0, 0], ["Y", "1b", 0.5, 0.5, 0.2681], ["Cu", "2c", 0.5, 0, 0.6329], ["O", "2c", 0.5, 0, 0.1476], ["Se", "1a", 0, 0, 0.461], ["Se", "1b", 0.5, 0.5, 0.8084]], "relaxed_in": "r²SCAN", "starting_structure": "a calculated one from the Open Quantum Materials Database"}, "values": {"refractive_index_at_long_wavelengths": 2.6, "electronic_permittivity": 6.77, "refractive_index_at_589_nm": 2.81, "refractive_index_at_589_nm_by_polarisation": {"across c": 2.87, "along c": 2.7}, "birefringence_at_long_wavelengths": 0.1, "birefringence_at_589_nm": 0.17, "abbe_number": null, "onset_of_direct_absorption_at_1_per_μm_eV": 2.42, "onset_above_band_gap_eV": 0.06, "onset_of_direct_absorption_at_10_per_μm_eV": 3.27, "direct_absorption_at_589_nm_per_μm": 0, "efficiency_of_an_ideal_solar_cell_0.5_μm_thick_by_direct_absorption_percent": 13.3}, "ground_state": {"method": "r²SCAN", "program": "dft", "energy_above_hull_meV_per_atom": 19, "magnetic_order": "none"}, "notes_on_the_results": {"notes": ["Every transition is moved up by 0.64 eV, which makes the least direct gap 2.36 eV, as in HSE06. That is also its band gap.", "The transition across r²SCAN's least direct gap, at Γ, is allowed: its Kane energy 2|p|²/m is 1.89 eV, as a mean over polarisations (2.8 across c and 0.00 along c). That is summed over the 2 transitions within about 0.03 eV of the lowest.", "Some polarisation reaches 1 per μm at 2.39 eV, and at 2.99 eV all of them do, a spread of 0.60 eV. By axis, it is first reached at 2.39 eV across c and 2.99 eV along c.", "Up to 9 eV, the mean ε₂, smoothed, has peaks of 9.6 at 4.3 eV and 9.5 at 6.9 eV.", "The mean index rises by 0.2347 from 656 to 486 nm, for an Abbe number of 7.7, which doesn't count, since the crystal absorbs at or near those wavelengths.", "Sunlight (AM1.5G) offers 8.1 mA/cm² above the band gap of 2.36 eV, of which a film 500 nm thick on a mirror, with no reflection at its front, absorbs 7.1. With only the radiative loss of a perfect absorber with that gap, a film's efficiency would be 13.3%.", "Spin–orbit coupling, which is left out, narrows the band gap by 0.06 eV, and may move the onsets by as much."]}, "run_times": {"this_property": ["HSE06 single point with band energies (8 atoms, 64 k-points, bands at 1 k-point): 17 s on 16 vCPUs (AMD EPYC).", "r²SCAN single point with independent-particle optics, 2 runs (8 atoms, 128 k-points): 23 s (1 k-point for the optics, 30 empty bands) and 2.0 min (46 empty bands) on 4 vCPUs (AMD EPYC).", "Together these used 14 vCPU-minutes."]}}